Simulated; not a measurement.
{"formula": "La3N2Br3", "space_group": "Cmcm", "property": "band gap", "method": {"name": "HSE06, without phonons or spin–orbit coupling, but for the values that name the coupling", "program": "dft", "known_error": "In our tests on 150 semiconductors to which it gave 1 to 4 eV, HSE06 missed the measured gap by 0.3 eV on average, and was up to about 1 eV too narrow in ionic ones."}, "notes": ["Coordinates of k are in the reciprocal axes of the conventional cell."], "caution": "The crystal's structure or ground state is in some doubt; see the notes after the results.", "values": {"band_gap_eV": 2.13, "gap_type": "indirect", "valence_top_at": "zone-boundary point k = (0.5, 0.5, 0)", "conduction_bottom_at": "zone-boundary point k = (0, 1, 0)", "least_direct_gap_eV": 2.5, "least_direct_gap_at": "zone-boundary point k = (0, 1, 0)", "band_gap_with_spin_orbit_eV": 2.12}, "structure": {"cell": {"a": 4.026, "b": 14.054, "c": 13.855}, "sites": [["La", "4c", 0, 0.2105, 0.25], ["La", "8f", 0, 0.1514, 0.5354], ["N", "8f", 0, 0.2656, 0.0873], ["Br", "4c", 0, 0.8721, 0.25], ["Br", "8f", 0, 0.4441, 0.6211]], "relaxed_in": "r²SCAN+rVV10", "starting_structure": "a calculated one from the Alexandria database"}, "ground_state": {"method": "r²SCAN+rVV10", "program": "dft", "energy_above_hull_meV_per_atom": 78, "band_gap_eV": 1.51, "magnetic_order": "none"}, "notes_on_the_results": {"notes": ["The gap with spin–orbit coupling is HSE06's, less the 0.01 eV that the coupling takes from the gap in r²SCAN on this structure.", "The remaining notes are on the crystal's structure and ground state.", "The crystal's strongest bonds, judged by their lengths, formed layers before its relaxation, and now form a three-dimensional network.", "The crystal lies 78 meV per atom above another structure of this formula, one from our own calculations in space group Cmcm too but with its atoms arranged differently."]}, "run_times": {"this_property": ["HSE06 single point with band energies (16 atoms, 24 k-points, bands at 3 k-points): 16 s on 16 vCPUs (AMD EPYC).", "r²SCAN single point, 2 runs (16 atoms): 12 s (24 k-points) and 12 s (96 k-points) on 4 vCPUs (AMD EPYC).", "r²SCAN single point with band energies (16 atoms, 24 k-points, bands at 60 k-points): 12 s on 16 vCPUs (AMD EPYC).", "r²SCAN single point with band energies (16 atoms, 24 k-points, bands at 12 k-points): 10 s on 4 vCPUs (AMD EPYC).", "r²SCAN+SOC single point with band energies (16 atoms, 24 k-points, with a search for the band edges over many further k-points): 24 s on 16 vCPUs (Intel Xeon).", "Together these used 16 vCPU-minutes.", "Of these, the runs added for a study of the band edges with spin–orbit coupling (methods run: r²SCAN, r²SCAN+SOC) used 12 vCPU-minutes.", "A calculation may also rest on runs that weren't added for it."]}}